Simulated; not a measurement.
{"formula": "TaWB2", "space_group": "Amm2", "property": "optical response and colour of a metal", "method": {"name": "r²SCAN", "program": "dft", "known_error": "In our tests on 21 metals, its reflectance near 633 nm missed the measured one by 4 percentage points in the median, but by 19 to 28 in copper, TiN and AuAl₂, and in an earlier test by 38 in VN."}, "notes": ["The spectrum is that of independent particles, without local fields or spin–orbit coupling. The free electrons' damping isn't calculated, but taken as 0.1 eV. The transitions between bands are smeared by 0.1 eV, and their lifetimes, which would smooth peaks and dips, are left out.", "A reflectance is a flat surface's at normal incidence, and the colour is that of its mirror reflection in daylight. They and ε are means over polarisations. The film is free-standing and has that mean ε, and the sunlight is AM1.5G. The sphere is far smaller than the wavelength, and a value for a range is a mean over photon energy.", "The lowest plasmon is taken as the first energy at which ε₁ rises through zero with an ε₂ under 2, or under 5 if that zero is sharp."], "values": {"unscreened_plasma_energy_of_free_electrons_eV": 6.38, "least_unscreened_plasma_energy_over_polarisations_eV": 5.57, "polarisation_of_plasmon_and_onset": "along c", "lowest_plasmon_eV": null, "interband_onset_eV": null, "reflectance_percent": {"450 nm": 47, "550 nm": 53, "633 nm": 56, "650 nm": 58}, "permittivity_at_633_nm": {"ε1": -3.5, "ε2": 17}, "interband_ε2": {"0.5 eV": 37, "0.75 eV": 39, "1 eV": 37, "1.25 eV": 26, "1.5 eV": 24, "2 eV": 16, "3 eV": 15, "5 eV": 15}, "plasmonic_quality_−ε1/ε2_at_633_nm": 0.2, "colour_CIELAB": {"L*": 77, "a*": 0, "b*": 5, "C*": 5}, "sunlight_absorbed_by_an_opaque_piece_percent": 38, "daylight_through_a_10_nm_film_percent": 27, "width_of_hyperbolic_range_eV": 0.0, "absorption_of_a_small_sphere_in_water_um2_per_um3": {"400 to 700 nm": 15, "700 to 1350 nm": 4.8}, "mean_interband_ε2_from_800_to_2500_nm": 32}, "structure": {"cell": {"a": 3.122, "b": 3.227, "c": 8.542}, "sites": [["Ta", "2a", 0, 0, 0], ["W", "2b", 0.5, 0, 0.2904], ["B", "2a", 0, 0, 0.7074], ["B", "2b", 0.5, 0, 0.5863]], "relaxed_in": "r²SCAN", "starting_structure": "a calculated one, made by putting other elements into a structure from the Materials Project or the Crystallography Open Database and relaxing it with the learned potential PET-OMat"}, "ground_state": {"method": "r²SCAN", "program": "dft", "energy_above_hull_meV_per_atom": 0, "magnetic_order": "none"}, "notes_on_the_results": {"notes": ["The free electrons' plasma energy is 6.38 eV (6.6 along a, 5.6 along b and 6.9 along c). The plasmon is given for light polarised along c, where the crystal conducts best. That polarisation's ε₁ first rises through zero at 2.36 eV, but with an ε₂ of 15 that is too damped to count as a plasmon. That polarisation has no plasmon up to 24 eV.", "Up to 8 eV, the mean ε₂ of the transitions between bands has a local peak of 15 at 4.9 eV. For light polarised along c, the ε₂ of the transitions between bands is already over 1 at 0.3 eV, the lowest energy that is looked at, so no onset is given.", "At 633 nm, by axis, ε is −9.2 + 20i along a, 3.7 + 16i along b and −4.9 + 15i along c. Depending on the polarisation, it reflects 64% along a, 47% along b and 56% along c, a contrast of 17 points.", "The absorption of a small sphere of it in water has no strong, clear peak between 0.5 and 5 eV, but rises to 32 μm² per μm³ by 5 eV. The sphere's plasmon needs ε₁ near −3.5 and a small ε₂.", "From 1.33 eV to 2.91 eV, ε₁ is negative for one polarisation and positive for another, and that is the widest of several such stretches. But to count as hyperbolic it has to be larger in size than ε₂ in both, and no such range is 0.05 eV wide. Within that stretch it comes nearest at 2.08 eV, where ε is −8.1 + 18i along a, 7.5 + 16i along b and −1.8 + 14i along c."]}, "run_times": {"this_property": ["r²SCAN single point with independent-particle optics (4 atoms, 1,350 k-points, 26 empty bands): 7.0 min on 4 vCPUs (AMD EPYC)."]}}